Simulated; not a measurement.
{"step": "Ru(dmbd)* + O* → Ru* + CH3C(CH2)C(CH3)CH2O*", "abbreviations": {"dmbd": "2,3-dimethylbutadiene, C6H10"}, "face": "Ru(10-15)", "about": "Part of a network of reactions for the thermal atomic layer deposition of Ru on itself. The slab was cut from the crystal at rev-vdW-DF2's lattice (a = 2.711, c = 4.276 Å), and is 7.2 Å thick, with its lowest 50% of atoms held. It has narrow (0001) terraces, between steps of both close-packed sorts. In rev-vdW-DF2's tests of this slab with Cl, CO and an adatom, a finer k-mesh than the energies' moved an energy of adsorption by up to 0.01 eV (0.6%), a wider cell (where the site was the same) by 0.01 eV (0.6%), and more held layers by 0.13 eV (7.0%), where the percentages are of those energies' mean size.", "method": "Plane-wave PAW DFT in our DFT code. rev-vdW-DF2 made the structures and vibrations, from starts that learned potentials proposed, and r²SCAN+rVV10, optB88-vdW and RPBE are single points on those structures. optB88-vdW is close kin to rev-vdW-DF2, so their agreement shows little, and RPBE has no dispersion, so it binds large fragments too weakly. A star marks what is adsorbed. Each fragment is alone in its cell on a clean face, where a film that grows is crowded and rough. Energies are electronic, with no zero-point energy unless they say so. The slab is Ru80, with its lowest 40 atoms held, in a cell of 1.35 nm² by 25 Å, with a dipole correction. Its k-mesh is 2×2 shifted for structures and 3×3 for energies, which are extrapolated from a Gaussian smearing of 0.2 eV. Each energy had a search for lower electronic states. rev-vdW-DF2's also tested for a magnet, and the other methods have spin only where it found one. Wavenumbers are with the slab held still, so by the reduced mass the stretch of a bond to one of its atoms is too low, by up to about half where that atom is much the lighter. Reactants and products are each at their lowest found, and apart, from runs that aren't among those timed here. Atoms count as bonded within 1.22 times the sum of their covalent radii plus 0.1 Å, and hollows of different stacking aren't told apart.", "search": "The learned potential PET-MAD began 32 scans, and refined the lowest, which it also tried at 24 other places. Another learned potential climbed from 32 copies of the lowest tops. DFT tried 3 of the lowest paths, and a lower one may exist. Moves between sites and conformers are taken to be faster than the step. One calculator jumped between all these structures, which is the likely cause of any warning on its trajectory's energy.", "known_errors": ["Against 15 barriers of small molecules on Ru, Rh, Ir and NiAl, derived from measurements (three are those of functionals that match molecular beams, one of them RPBE), the mean absolute error was 0.41 eV (46% of the mean size) in rev-vdW-DF2, 0.50 (55%) in r²SCAN+rVV10, 0.35 (39%) in optB88-vdW and 0.16 (18%) in RPBE. On average rev-vdW-DF2 put the 7 from the gas 0.56 eV (77%) too low, the 5 splittings on the surface 0.29 eV (31%) too low and the 3 recombinations 0.28 eV (22%) too high. In rev-vdW-DF2, 29 differences between them of over 0.2 eV (0.87 on average) were 58% off, and 86% had the right sign. So rev-vdW-DF2 missed our pass mark (0.2 eV and 25%, with differences under 50% off and 85% right in sign). RPBE met it. Trends between faces are barely tested. No measured case had a halogen, a precursor or a large ligand, or was on Mo or a silicide.", "In all 26 whole reactions that were checked against tabulated enthalpies (of metal halides, carbonyls and RuO₄), all four methods put the way from the gaseous precursor to the film too far uphill, by a mean 1.6 to 1.9 eV a molecule (47% to 57% of the mean size). Their spread doesn't show this error, and how it's shared among the steps is unknown.", "A random 162 steps were searched again on PET-MAD alone, about three times as hard and from another seed. In rev-vdW-DF2 its top was over 0.1 eV lower (about 14% of a typical barrier) in 24, and that much higher in 11. Only 10 of the lower ones were converged saddles that lead to the products, and those were at most 0.5 eV lower.", "As a test of the program alone, VASP made r²SCAN+rVV10 single points on the same structures for 1099 steps of smaller fragments without spin. Its barriers differed from our DFT code's by a mean 0.004 eV (0.6% of their mean size), and by at most 0.03."], "outcome": "The top is a saddle that was converged on DFT's forces, with a negative curvature along its mode. DFT relaxations from its two sides gave the structures before and after it. Those could stop at 0.05 eV/Å, so either may be a shelf and no true minimum. It's the highest point of a path of several stages, not all of which DFT followed.", "top_above_the_reactants_eV": {"rev-vdW-DF2": 2.3, "r²SCAN+rVV10": 2.55, "optB88-vdW": 2.21, "RPBE": 2.37, "range": "0.34 eV, 14% of their mean size (0.34 eV without RPBE)"}, "reaction_energy_eV": {"rev-vdW-DF2": 1.08, "r²SCAN+rVV10": 1.25, "optB88-vdW": 0.98, "RPBE": 0.91, "range": "0.34 eV, 32% of their mean size (0.27 eV without RPBE)", "signs": "agree"}, "rates": {"about": "By transition-state theory, at kT/h over the highest in free energy of the top and the two sides, with no tunnelling, diffusion or count of equivalent paths. Where two fragments meet, a constant is per site, and is to be multiplied by both coverages. The adsorbate's atoms vibrate harmonically on a rigid slab, with imaginary modes and those under 50 cm⁻¹ raised to that, which understates the entropy of what is loosely bound.", "°C": [200, 300, 400], "forward": {"rev-vdW-DF2_zero_point_change_to_the_top_eV": 0.01, "rev-vdW-DF2_prefactor_over_the_top_at_300_°C_per_s": "1.4e+13", "log10_rate_constant_per_s": {"rev-vdW-DF2": [-11.6, -7.2, -4.2], "r²SCAN+rVV10": [-14.2, -9.4, -6.0], "optB88-vdW": [-10.6, -6.4, -3.5], "RPBE": [-12.3, -7.8, -4.7], "range": [3.6, 3.0, 2.5], "range_without_RPBE": [3.6, 3.0, 2.5]}}, "backward": {"rev-vdW-DF2_zero_point_change_to_the_top_eV": -0.08, "rev-vdW-DF2_prefactor_over_the_top_at_300_°C_per_s": "9.0e+12", "log10_rate_constant_per_s": {"rev-vdW-DF2": [0.7, 2.9, 4.5], "r²SCAN+rVV10": [-0.1, 2.2, 3.9], "optB88-vdW": [0.6, 2.9, 4.4], "RPBE": [-1.8, 0.9, 2.7], "range": [2.5, 2.0, 1.8], "range_without_RPBE": [0.8, 0.7, 0.6]}}}, "in_rev-vdW-DF2": {"apart": {"Ru(dmbd)*": "Ru to 5 Ru; C to 1 Ru; C to 2 Ru", "O*": "O to 2 Ru", "Ru*": "Ru to 5 Ru", "CH3C(CH2)C(CH3)CH2O*": "C to 1 Ru (×3); O to 1 Ru"}, "along_the_path": {"before": {"eV_against_the_top_on_the_structures_mesh": -1.6, "parting_Ru1–C11_Å": 2.13, "forming_C2–O18_Å": 3.21, "bonded": "Ru to 5 Ru; C to 1 Ru (×2); O to 3 Ru"}, "top": {"eV_against_the_top_on_the_structures_mesh": 0.0, "parting_Ru1–C11_Å": 2.1, "forming_C2–O18_Å": 2.02, "bonded": "Ru to 5 Ru; C to 1 Ru (×2); O to 3 Ru"}, "after": {"eV_against_the_top_on_the_structures_mesh": -0.74, "parting_Ru1–C11_Å": 2.11, "forming_C2–O18_Å": 1.44, "bonded": "Ru to 5 Ru; C to 1 Ru (×2); O to 2 Ru"}}, "at_the_top": {"bonds_to_the_slab_Å": {"Ru1–Ru(s)": [2.49, 2.5, 2.56, 2.67, 2.67], "C5–Ru(s)": [2.43], "C10–Ru(s)": [2.29], "O18–Ru(s)": [2.06, 2.06, 2.23]}, "own_bonds_Å": {"C2–C5": 1.42, "C5–C6": 1.52, "C5–C10": 1.46, "Ru1–C11": 2.1, "C10–C11": 1.47, "C10–C14": 1.52}, "bader_charge_e": -0.79, "bader_charges_e": {"Ru1": 0.13, "C2": 0.08, "C5": -0.09, "C6": 0.0, "C10": -0.09, "C11": -0.2, "C14": 0.02, "O18": -0.85}, "work_function_eV": {"clean": 4.87, "with_it": 4.21}, "d_band_centre_of_the_bonded_atoms_when_clean_eV": -1.46, "largest_move_of_a_slab_atom_Å": 0.14, "wavenumbers_cm-1": "369i 55 65 90 135 144 161 172 189 213 228 263 285 334 349 399 418 437 458 488 542 597 689 784 872 907 952 962 973 993 995 1009 1143 1187 1288 1338 1350 1355 1390 1407 1412 1422 1436 1458 2873 2888 2921 2931 2935 3001 3002 3009 3061 3157", "structure_Å": "Ru1 0.00 0.00 0.55; C2 3.20 3.28 2.42; H3 4.18 2.81 2.46; H4 3.11 4.23 2.96; C5 2.03 2.51 2.22; C6 0.71 3.22 2.47; H7 0.44 3.16 3.54; H8 0.78 4.30 2.21; H9 -0.12 2.81 1.88; C10 2.07 1.06 2.21; C11 0.84 0.30 2.45; H12 0.00 0.85 2.92; H13 0.99 -0.67 2.94; C14 3.35 0.33 2.57; H15 3.30 -0.73 2.27; H16 3.48 0.35 3.67; H17 4.25 0.75 2.11; O18 3.65 4.38 0.79; Ru(s) -0.13 1.44 -1.48; Ru(s) 0.15 -1.40 -1.51; Ru(s) -2.23 -0.22 -0.69; Ru(s) 2.07 1.58 -0.03; Ru(s) 2.33 -1.09 -0.14; Ru(s) 4.06 3.23 -0.87; Ru(s) 3.78 5.86 -0.87; Ru(s) 1.83 4.34 -0.18"}}, "run_times": ["a search for a fragment's poses with the learned potential PET-MAD (97 atoms): 993 s on 16 vCPUs (AMD EPYC).", "a search for a step's saddles with the learned potential PET-MAD (98 atoms): 3,531 s on 16 vCPUs (Intel Xeon).", "rev-vdW-DF2 search for a saddle and its ends in our DFT code, with the learned potential PET-MAD choosing the steps, 2 runs (98 atoms): 1,670 to 3,731 s each on 16 vCPUs (Intel Xeon).", "rev-vdW-DF2 relaxation of a slab in our DFT code (80 atoms): 45 s on 16 vCPUs (AMD EPYC).", "rev-vdW-DF2 single point on a slab in our DFT code, with a search for lower electronic states, 3 runs (80 to 98 atoms): 31 to 2,083 s each on 16 vCPUs (AMD EPYC, Intel Xeon).", "r²SCAN+rVV10 single point on a slab in our DFT code, with a search for lower electronic states, 2 runs (80 to 98 atoms): 170 to 208 s each on 16 vCPUs (AMD EPYC).", "optB88-vdW single point on a slab in our DFT code, with a search for lower electronic states, 2 runs (80 to 98 atoms): 45 to 222 s each on 16 vCPUs (AMD EPYC, Intel Xeon).", "RPBE single point on a slab in our DFT code, with a search for lower electronic states, 2 runs (80 to 98 atoms): 39 to 50 s each on 16 vCPUs (AMD EPYC).", "searches for saddles and their ends with a learned potential, and not DFT (98 atoms): 27 s on one shared H100.", "rev-vdW-DF2 force constants of an adsorbate by finite differences in our DFT code, 3 runs (98 atoms): 690 to 1,224 s each on 16 vCPUs (AMD EPYC, Intel Xeon)."]}